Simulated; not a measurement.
{"formula": "Y2NiAs2", "space_group": "P6_3/mmc", "property": "relaxed structure and formation energy", "method": {"name": "r²SCAN", "program": "dft", "known_error": "On compounds other than oxides and halides in our tests, it missed measured formation enthalpies by 0.06 eV per atom and volumes by 1.6% on average. Its competing phases and elements may have used any of our builds. Put on one zero, their energies agreed within 0.13 meV per atom in nine of ten, but about one magnetic run in fifty ended in another state."}, "notes": ["A learned potential took the relaxation's first steps, and DFT finished it. No distortion of lower symmetry was looked for, except any that an order of spins or orbitals brings, so the crystal may be unstable against one.", "The hull is built from a list of measured and predicted phases of these elements, in the same method. Most of those were relaxed by a learned potential and then loosely by DFT, which in a few left the potential's cell as it was.", "In our tests the cohesive energies of 22 transition metals missed by 0.4 eV per atom on average, and a compound carries its elements' errors in proportion.", "The states at the Fermi level are averaged over about 0.1 eV.", "A label such as As1 counts that element's sites, in the structure's order.", "The formation energy is relative to hcp Y (ferromagnetic in r²SCAN, unlike the real metal; the moments lower that metal by about 40 meV per Y atom), ferromagnetic fcc Ni and black As (not its usual form).", "Our list of phases has no other structure of this formula, so none was compared."], "structure": {"cell": {"a": 4.079, "c": 14.317}, "sites": [["Y", "4f", "1/3", "2/3", 0.6173], ["Ni", "2b", 0, 0, 0.25], ["As", "2a", 0, 0, 0], ["As", "2c", "1/3", "2/3", 0.25]], "relaxed_in": "r²SCAN", "before_relaxation": {"source": "a calculated one from the Open Quantum Materials Database", "space_group": "P6_3/mmc", "cell": {"a": 4.104, "c": 14.292}, "sites": [["Y", "4f", "1/3", "2/3", 0.617], ["Ni", "2b", 0, 0, 0.25], ["As", "2a", 0, 0, 0], ["As", "2c", "1/3", "2/3", 0.25]]}}, "values": {"formation_energy_eV_per_atom": -1.416, "energy_above_hull_meV_per_atom": 36, "cohesive_energy_eV_per_atom": 5.14, "band_gap_eV": 0.0, "states_at_fermi_level_per_eV_per_atom": 0.24, "unenhanced_sommerfeld_coefficient_mJ_per_K2_per_mol_of_atoms": 0.56, "density_g_per_cm3": 6.22, "volume_Å3_per_atom": 20.63, "magnetic_order": "none", "dimensions_of_bonding": 3, "is_polar": false, "nearest_neighbours_Å": {"Ni–As": 2.36, "Y–As": 2.89}, "neighbours": {"Y": "6 As (3 at 2.89 and 3 at 3.03 Å) and 3 Ni at 3.03 Å [YAs₆ octahedron, angles 85 to 93°]", "Ni": "3 As at 2.36 Å and 6 Y at 3.03 Å [NiAs₃ trigonal plane]", "As1": "6 Y at 2.89 Å", "As2": "3 Ni at 2.36 Å and 6 Y at 3.03 Å"}, "shortest_distances_of_other_pairs_Å": {"Y–Y": 3.8}, "lowest_mixture_of_other_formulas": [{"formula": "YAs", "space_group": "Fm-3m", "share_of_atoms": 0.8, "formation_energy_eV_per_atom": -1.816, "structure_is_from": "the Materials Project"}, {"formula": "Ni", "share_of_atoms": 0.2}], "energy_above_that_mixture_meV_per_atom": 36}, "notes_on_the_results": {"notes": ["Through its 6 As, Y shares a face with 1 Y, edges with 9 Y and 3 Ni, and corners with 9 Y (Y–As–Y 134 to 180°) and 3 Ni. Through its 3 As, Ni shares edges with 6 Y, and corners with 6 Y and 6 Ni (Ni–As–Ni 120°).", "The relaxed crystal is itself among the listed phases, one built by analogy with a form of Tb₂NiAs₂.", "No lower state came from starting with parallel spins.", "Its electrons could fill whole bands, but these overlap the next by at least 1.01 eV."]}, "run_times": {"relaxation_and_ground_state": ["The learned potential PET-OMat, first guess at the structure, which DFT may not use (10 atoms): 9 s on 4 vCPUs (AMD EPYC).", "r²SCAN single point, 5 runs (10 atoms): from 9 s (243 k-points, light settings) to 20 s (576 k-points) on 4 vCPUs (AMD EPYC), summing to 70 s.", "r²SCAN relaxation (10 atoms, 243 k-points, 5 steps): 8 s on 16 vCPUs (AMD EPYC).", "r²SCAN single point with band energies (10 atoms, 300 k-points, bands at 108 k-points): 9 s on 16 vCPUs (AMD EPYC).", "Together these used 9.8 vCPU-minutes."]}}